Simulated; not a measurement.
{"series": "AlN with n Y on cation sites, in a cell of 48 formula units, with the dopants in quasi-random arrangement 3, stress-free", "what_changes": "the number n", "about": "These values are gathered from the members' own records, and the series may have further members that aren't given here. A pair of members is compared in the methods that have both. The methods disagree on it if two put it in opposite orders, each by more than any stated margin, and it's otherwise too close to tell if one is within that margin. Signs are counted likewise. A percentage is null where the mean size is within the margin. Agreement between methods doesn't show that they're right.", "quantities": [{"quantity": "the rock salt phase's energy over the wurtzite phase's, in meV per formula unit", "methods_and_checks": ["DFT, from structures that the learned potential PET-MAD proposed. Each semilocal functional has its own relaxations, and any other method is a single point on those of r²SCAN+rVV10. Rock salt's cations are always quasi-random. The nearest checks against measurements follow, for r²SCAN+rVV10. The dopant's share past which rock salt is lower than wurtzite, against where it first appears in films: 33% off on 4 values (mark 25%). This missed our marks. It's 49% against 35 to 40% in AlScN, 37% against 58% in ZnMgO, and 19% against 30% in AlCrN."], "members": [{"member": "n = 0 (Al48N48)", "r²SCAN+rVV10": 300.9, "r²SCAN": 342.2, "PBEsol": 208.7, "LDA": 194.0, "HSE06": 290.4, "RPA@r²SCAN": 313.4}, {"member": "n = 4 (Al44Y4N48)", "r²SCAN+rVV10": 335.4, "r²SCAN": 376.9, "PBEsol": 235.9, "LDA": 226.3, "HSE06": 326.5}, {"member": "n = 8 (Al40Y8N48)", "r²SCAN+rVV10": 338.5, "r²SCAN": 379.3, "PBEsol": 241.1, "LDA": 233.7, "HSE06": 334.4}, {"member": "n = 12 (Al36Y12N48)", "r²SCAN+rVV10": 312.8, "r²SCAN": 347.4, "PBEsol": 228.3, "LDA": 221.7, "HSE06": 315.5}], "agreement": {"margin": 2.0, "all methods": {"on_each_member's_sign": {"agree": 4, "disagree": 0}, "on_each_pair's_order": {"agree": 6, "disagree": 0}}, "r²SCAN against r²SCAN+rVV10": {"on_each_member's_sign": {"agree": 4, "disagree": 0}, "on_each_pair's_order": {"agree": 6, "disagree": 0}, "mean_difference": 39.5, "mean_absolute_difference_as_percent_of_the_mean_size": 12.3, "mean_absolute_difference_in_changes_between_members_as_percent_of_their_mean_size": 15.7}, "PBEsol against r²SCAN+rVV10": {"on_each_member's_sign": {"agree": 4, "disagree": 0}, "on_each_pair's_order": {"agree": 6, "disagree": 0}, "mean_difference": -93.4, "mean_absolute_difference_as_percent_of_the_mean_size": 29.0, "mean_absolute_difference_in_changes_between_members_as_percent_of_their_mean_size": 37.1}, "LDA against r²SCAN+rVV10": {"on_each_member's_sign": {"agree": 4, "disagree": 0}, "on_each_pair's_order": {"agree": 6, "disagree": 0}, "mean_difference": -103.0, "mean_absolute_difference_as_percent_of_the_mean_size": 32.0, "mean_absolute_difference_in_changes_between_members_as_percent_of_their_mean_size": 41.4}, "HSE06 against r²SCAN+rVV10": {"on_each_member's_sign": {"agree": 4, "disagree": 0}, "on_each_pair's_order": {"agree": 6, "disagree": 0}, "mean_difference": -5.2, "mean_absolute_difference_as_percent_of_the_mean_size": 2.0, "mean_absolute_difference_in_changes_between_members_as_percent_of_their_mean_size": 32.8}}}, {"quantity": "the wurtzite phase's gap, in eV", "methods_and_checks": ["DFT, from structures that the learned potential PET-MAD proposed. Each semilocal functional has its own relaxations, and any other method is a single point on those of r²SCAN+rVV10. The gap counts a defect's level. The nearest checks against measurements follow. The HSE06 gap, against AlScN, AlBN, AlYN and ZnMgO films: 12% off on 13 values (mark 10%); the changes are 39% off; 7 of 8 go the right way. This missed our marks."], "members": [{"member": "n = 0 (Al48N48)", "r²SCAN+rVV10": 4.89, "r²SCAN": 4.9, "PBEsol": 4.11, "LDA": 4.42, "HSE06": 5.63, "G₀W₀@r²SCAN": 6.42}, {"member": "n = 4 (Al44Y4N48)", "r²SCAN+rVV10": 4.29, "r²SCAN": 4.31, "PBEsol": 3.61, "LDA": 3.85, "HSE06": 5.07}, {"member": "n = 8 (Al40Y8N48)", "r²SCAN+rVV10": 3.68, "r²SCAN": 3.7, "PBEsol": 3.07, "LDA": 3.26, "HSE06": 4.44}, {"member": "n = 12 (Al36Y12N48)", "r²SCAN+rVV10": 3.38, "r²SCAN": 3.4, "PBEsol": 2.82, "LDA": 2.97, "HSE06": 4.13}], "agreement": {"margin": 0.03, "all methods": {"on_each_member's_sign": {"agree": 4, "disagree": 0}, "on_each_pair's_order": {"agree": 6, "disagree": 0}}, "r²SCAN against r²SCAN+rVV10": {"on_each_member's_sign": {"agree": 4, "disagree": 0}, "on_each_pair's_order": {"agree": 6, "disagree": 0}, "mean_difference": 0.0175, "mean_absolute_difference_as_percent_of_the_mean_size": 0.4, "mean_absolute_difference_in_changes_between_members_as_percent_of_their_mean_size": 0.6}, "PBEsol against r²SCAN+rVV10": {"on_each_member's_sign": {"agree": 4, "disagree": 0}, "on_each_pair's_order": {"agree": 6, "disagree": 0}, "mean_difference": -0.657, "mean_absolute_difference_as_percent_of_the_mean_size": 16.2, "mean_absolute_difference_in_changes_between_members_as_percent_of_their_mean_size": 14.2}, "LDA against r²SCAN+rVV10": {"on_each_member's_sign": {"agree": 4, "disagree": 0}, "on_each_pair's_order": {"agree": 6, "disagree": 0}, "mean_difference": -0.435, "mean_absolute_difference_as_percent_of_the_mean_size": 10.7, "mean_absolute_difference_in_changes_between_members_as_percent_of_their_mean_size": 3.9}, "HSE06 against r²SCAN+rVV10": {"on_each_member's_sign": {"agree": 4, "disagree": 0}, "on_each_pair's_order": {"agree": 6, "disagree": 0}, "mean_difference": 0.758, "mean_absolute_difference_as_percent_of_the_mean_size": 18.7, "mean_absolute_difference_in_changes_between_members_as_percent_of_their_mean_size": 2.5}}}, {"quantity": "the barrier to uniform reversal by the layered hexagonal structure, in meV per formula unit", "methods_and_checks": ["DFT, from structures that the learned potential PET-MAD proposed. Each semilocal functional has its own relaxations, and any other method is a single point on those of r²SCAN+rVV10. A barrier is its top over the starting state, so it leaves out the larger climb from any lower structure on the way. Barriers have no measured values. The nearest checks against measurements follow, for r²SCAN+rVV10. The steepest slope of a uniform reversal's energy against its polarisation, in stress-free cells, against alloy films' coercive fields: 4.0 times as large on 9 values (mark 50%). This missed our marks. In clamped AlScN it's 6 times. Films switch by nuclei and moving walls. That slope's relative changes, against those of coercive fields: the changes are 39% off; 12 of 14 go the right way. This met our marks."], "members": [{"member": "n = 0 (Al48N48)", "r²SCAN+rVV10": 226.2, "r²SCAN": 234.8, "PBEsol": 194.5, "LDA": 194.1, "HSE06": 223.6, "RPA@r²SCAN": 243.0}, {"member": "n = 4 (Al44Y4N48)", "r²SCAN+rVV10": 219.9, "r²SCAN": 229.0, "PBEsol": 181.1, "LDA": 180.6, "HSE06": 215.1}, {"member": "n = 8 (Al40Y8N48)", "r²SCAN+rVV10": 218.0, "r²SCAN": 226.4, "PBEsol": 176.0, "LDA": 176.2, "HSE06": 211.5}, {"member": "n = 12 (Al36Y12N48)", "r²SCAN+rVV10": 190.9, "r²SCAN": 196.2, "PBEsol": 150.0, "LDA": 150.2, "HSE06": 184.3}], "agreement": {"margin": 2.0, "all methods": {"on_each_member's_sign": {"agree": 4, "disagree": 0}, "on_each_pair's_order": {"agree": 5, "disagree": 0, "too_close_to_tell": 1}}, "r²SCAN against r²SCAN+rVV10": {"on_each_member's_sign": {"agree": 4, "disagree": 0}, "on_each_pair's_order": {"agree": 5, "disagree": 0, "too_close_to_tell": 1}, "mean_difference": 7.85, "mean_absolute_difference_as_percent_of_the_mean_size": 3.7, "mean_absolute_difference_in_changes_between_members_as_percent_of_their_mean_size": 10.8}, "PBEsol against r²SCAN+rVV10": {"on_each_member's_sign": {"agree": 4, "disagree": 0}, "on_each_pair's_order": {"agree": 5, "disagree": 0, "too_close_to_tell": 1}, "mean_difference": -38.4, "mean_absolute_difference_as_percent_of_the_mean_size": 17.9, "mean_absolute_difference_in_changes_between_members_as_percent_of_their_mean_size": 30.6}, "LDA against r²SCAN+rVV10": {"on_each_member's_sign": {"agree": 4, "disagree": 0}, "on_each_pair's_order": {"agree": 5, "disagree": 0, "too_close_to_tell": 1}, "mean_difference": -38.5, "mean_absolute_difference_as_percent_of_the_mean_size": 18.0, "mean_absolute_difference_in_changes_between_members_as_percent_of_their_mean_size": 28.3}, "HSE06 against r²SCAN+rVV10": {"on_each_member's_sign": {"agree": 4, "disagree": 0}, "on_each_pair's_order": {"agree": 5, "disagree": 0, "too_close_to_tell": 1}, "mean_difference": -5.12, "mean_absolute_difference_as_percent_of_the_mean_size": 2.4, "mean_absolute_difference_in_changes_between_members_as_percent_of_their_mean_size": 12.7}}}, {"quantity": "the barrier on the lowest free path found, in meV per formula unit", "methods_and_checks": ["DFT, from structures that the learned potential PET-MAD proposed. Each semilocal functional has its own relaxations, and any other method is a single point on those of r²SCAN+rVV10. A barrier is its top over the starting state, so it leaves out the larger climb from any lower structure on the way. On a free path the rows of atoms needn't reverse in step, so its barrier depends on the cell's size. The main method is r²SCAN+rVV10. The other methods have only the saddle that is highest in the main one. Barriers have no measured values. The nearest checks against measurements follow, for r²SCAN+rVV10. The steepest slope of a uniform reversal's energy against its polarisation, in stress-free cells, against alloy films' coercive fields: 4.0 times as large on 9 values (mark 50%). This missed our marks. In clamped AlScN it's 6 times. Films switch by nuclei and moving walls. That slope's relative changes, against those of coercive fields: the changes are 39% off; 12 of 14 go the right way. This met our marks."], "members": [{"member": "n = 0 (Al48N48)", "r²SCAN+rVV10": 95.0, "r²SCAN": 91.4, "PBEsol": 92.5, "LDA": 96.0, "HSE06": 92.0}, {"member": "n = 4 (Al44Y4N48)", "r²SCAN+rVV10": 71.3, "r²SCAN": 67.6, "PBEsol": 69.9, "LDA": 73.0, "HSE06": 66.9}, {"member": "n = 8 (Al40Y8N48)", "r²SCAN+rVV10": 54.7, "r²SCAN": 51.4, "PBEsol": 53.6, "LDA": 56.2, "HSE06": 50.3}, {"member": "n = 12 (Al36Y12N48)", "r²SCAN+rVV10": 33.5, "r²SCAN": 30.8, "PBEsol": 33.4, "LDA": 35.5, "HSE06": 29.7}], "agreement": {"margin": 2.0, "all methods": {"on_each_member's_sign": {"agree": 4, "disagree": 0}, "on_each_pair's_order": {"agree": 6, "disagree": 0}}, "r²SCAN against r²SCAN+rVV10": {"on_each_member's_sign": {"agree": 4, "disagree": 0}, "on_each_pair's_order": {"agree": 6, "disagree": 0}, "mean_difference": -3.33, "mean_absolute_difference_as_percent_of_the_mean_size": 5.2, "mean_absolute_difference_in_changes_between_members_as_percent_of_their_mean_size": 1.6}, "PBEsol against r²SCAN+rVV10": {"on_each_member's_sign": {"agree": 4, "disagree": 0}, "on_each_pair's_order": {"agree": 6, "disagree": 0}, "mean_difference": -1.27, "mean_absolute_difference_as_percent_of_the_mean_size": 2.0, "mean_absolute_difference_in_changes_between_members_as_percent_of_their_mean_size": 3.7}, "LDA against r²SCAN+rVV10": {"on_each_member's_sign": {"agree": 4, "disagree": 0}, "on_each_pair's_order": {"agree": 6, "disagree": 0}, "mean_difference": 1.55, "mean_absolute_difference_as_percent_of_the_mean_size": 2.4, "mean_absolute_difference_in_changes_between_members_as_percent_of_their_mean_size": 1.6}, "HSE06 against r²SCAN+rVV10": {"on_each_member's_sign": {"agree": 4, "disagree": 0}, "on_each_pair's_order": {"agree": 6, "disagree": 0}, "mean_difference": -3.9, "mean_absolute_difference_as_percent_of_the_mean_size": 6.1, "mean_absolute_difference_in_changes_between_members_as_percent_of_their_mean_size": 2.4}}}, {"quantity": "the polarisation that reverses by the layered hexagonal structure, in μC/cm²", "methods_and_checks": ["DFT, from structures that the learned potential PET-MAD proposed. Each semilocal functional has its own relaxations, and any other method is a single point on those of r²SCAN+rVV10. The nearest checks against measurements follow, for r²SCAN+rVV10. The polarisation, against the remanent one of AlScN, AlBN, AlYN, AlGdN, GaScN and ZnMgO films: 7% off on 15 values (mark 10%); the changes are 37% off; 6 of 6 go the right way. This met our marks."], "members": [{"member": "n = 0 (Al48N48)", "r²SCAN+rVV10": 135.0, "r²SCAN": 134.7, "PBEsol": 133.8, "LDA": 136.0}, {"member": "n = 4 (Al44Y4N48)", "r²SCAN+rVV10": 128.0, "r²SCAN": 127.8, "PBEsol": 126.8, "LDA": 128.8}, {"member": "n = 8 (Al40Y8N48)", "r²SCAN+rVV10": 120.3, "r²SCAN": 120.2, "PBEsol": 119.2, "LDA": 120.9}, {"member": "n = 12 (Al36Y12N48)", "r²SCAN+rVV10": 111.1, "r²SCAN": 111.2, "PBEsol": 109.8, "LDA": 111.3}], "agreement": {"margin": 0.3, "all methods": {"on_each_member's_sign": {"agree": 4, "disagree": 0}, "on_each_pair's_order": {"agree": 6, "disagree": 0}}, "r²SCAN against r²SCAN+rVV10": {"on_each_member's_sign": {"agree": 4, "disagree": 0}, "on_each_pair's_order": {"agree": 6, "disagree": 0}, "mean_difference": -0.125, "mean_absolute_difference_as_percent_of_the_mean_size": 0.1, "mean_absolute_difference_in_changes_between_members_as_percent_of_their_mean_size": 1.6}, "PBEsol against r²SCAN+rVV10": {"on_each_member's_sign": {"agree": 4, "disagree": 0}, "on_each_pair's_order": {"agree": 6, "disagree": 0}, "mean_difference": -1.2, "mean_absolute_difference_as_percent_of_the_mean_size": 1.0, "mean_absolute_difference_in_changes_between_members_as_percent_of_their_mean_size": 0.8}, "LDA against r²SCAN+rVV10": {"on_each_member's_sign": {"agree": 4, "disagree": 0}, "on_each_pair's_order": {"agree": 6, "disagree": 0}, "mean_difference": 0.65, "mean_absolute_difference_as_percent_of_the_mean_size": 0.5, "mean_absolute_difference_in_changes_between_members_as_percent_of_their_mean_size": 3.3}}}]}